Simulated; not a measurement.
{"formula": "Hf2MnPd", "space_group": "P4/mmm", "property": "magnetic ground state among collinear orders", "method": {"name": "r²SCAN", "program": "dft", "known_error": "On metals of V to Ni other than oxides and halides in our tests, it told rightly whether a magnet has a net moment or is an antiferromagnet in 82 of 96, made strong magnets' net moments 14% too large on average, and gave moments to 13 of 22 that have no magnetic order. Its competing phases and elements may have used any of our builds. Put on one zero, their energies agreed within 0.13 meV per atom in nine of ten, but about one magnetic run in fifty ended in another state."}, "notes": ["The values leave out spin–orbit coupling."], "values": {"magnetic_order": "none", "kind_of_order_is_decided_in_this_method": true, "net_moment_μB_per_formula_unit": 0.0}, "structure": {"cell": {"a": 3.207, "c": 6.514}, "sites": [["Hf", "2g", 0, 0, 0.2321], ["Mn", "1c", 0.5, 0.5, 0], ["Pd", "1d", 0.5, 0.5, 0.5]], "relaxed_in": "r²SCAN", "starting_structure": "a calculated one from the Open Quantum Materials Database"}, "ground_state": {"method": "r²SCAN", "program": "dft", "energy_above_hull_meV_per_atom": 49}, "notes_on_the_results": {"notes": ["This is the lowest state found from 12 collinear starts. With the two compared states relaxed and with the full k-points, this state lies 92 meV per Mn below parallel spins."]}}